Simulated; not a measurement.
{"formula": "ZrRu6Ga5", "space_group": "Cmmm", "property": "magnetic ground state among collinear orders", "method": {"name": "r²SCAN", "program": "dft", "known_error": "On metals with no moment on V to Ni or in an f shell in our tests, it told rightly whether a magnet has a net moment or is an antiferromagnet in 4 of 7, gave moments to 7 of 18 that have no magnetic order, and made weak magnets' moments several times too large. Its competing phases and elements may have used any of our builds. Put on one zero, their energies agreed within 0.13 meV per atom in nine of ten, but about one magnetic run in fifty ended in another state."}, "notes": ["The moments are spins alone, and a site's is that within a sphere whose radius is about 0.4 of its atom's shortest bond.", "A label such as Ru2 counts that element's sites, in the structure's order."], "caution": "Some of these results are doubtful; see the notes after them.", "values": {"magnetic_order": "ferromagnetic", "kind_of_order_is_decided_in_this_method": false, "net_moment_μB_per_formula_unit": 0.26, "magnetisation_T": 0.018, "site_moments_μB": {"Ru2": 0.05}, "spin_polarisation_at_fermi_level_percent": -5, "list_of_orders": [{"order": "parallel spins", "energy_meV_per_magnetic_atom": 0}, {"order": "no moments", "energy_meV_per_magnetic_atom": 0.1}]}, "structure": {"cell": {"a": 4.316, "b": 12.871, "c": 6.094}, "sites": [["Zr", "2a", 0, 0, 0], ["Ru", "4l", 0, 0.5, 0.2656], ["Ru", "8n", 0, 0.1737, 0.2544], ["Ga", "2d", 0, 0, 0.5], ["Ga", "4i", 0, 0.338, 0], ["Ga", "4j", 0, 0.3353, 0.5]], "relaxed_in": "r²SCAN", "starting_structure": "a calculated one from the Alexandria database"}, "ground_state": {"method": "r²SCAN", "program": "dft", "energy_above_hull_meV_per_atom": 0}, "notes_on_the_results": {"notes": ["By their coarse meshes of k-points, the list's energies can be several meV off.", "The polarisation is averaged over about 0.1 eV, and is negative since it favours the minority spin.", "The magnetic order is undecided, since the lowest states are too close to rank with confidence. The values are for one of them. DFT often gives a metal weak moments that the real one lacks, so this one's may not be real.", "This is the lowest state found from seven collinear starts. The list's distances and energies, per magnetic atom, are from rougher runs with fewer k-points, on the structure relaxed from parallel spins. With the full k-points, and relaxed only where that promised a gain, the best other state lies within 0.1 meV per magnetic atom of it. The atoms that count as magnetic here are 2/3 of the Ru."]}}